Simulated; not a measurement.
{"formula": "YCrMnSi2", "space_group": "I-4m2", "property": "magnetic ground state among collinear orders", "method": {"name": "r²SCAN", "program": "dft", "known_error": "On metals of V to Ni other than oxides and halides in our tests, it told rightly whether a magnet has a net moment or is an antiferromagnet in 82 of 96, made strong magnets' net moments 14% too large on average, and gave moments to 13 of 22 that have no magnetic order. Its competing phases and elements may have used any of our builds. Put on one zero, their energies agreed within 0.13 meV per atom in nine of ten, but about one magnetic run in fifty ended in another state."}, "notes": ["The moments are spins alone, and a site's is that within a sphere whose radius is about 0.4 of its atom's shortest bond.", "The polarisation is averaged over about 0.1 eV.", "Moments that are too large can reverse the polarisation's sign, as they do in iron.", "In our tests r²SCAN made most magnetic metals' net moments too large, a few by over half. A weak moment can be several times too large, and even a large one may not be real."], "caution": "Some of these results are doubtful; see the notes after them.", "values": {"magnetic_order": "ferrimagnetic", "kind_of_order_is_decided_in_this_method": true, "net_moment_μB_per_formula_unit": 0.3, "magnetisation_T": 0.041, "site_moments_μB": {"Y": -0.04, "Cr": -2.78, "Mn": 3.35}, "spin_polarisation_at_fermi_level_percent": 50, "list_of_orders": [{"order": "the ground state's order (spins opposed in all of the Cr–Mn pairs at 2.81 Å, none of the Cr–Cr pairs at 3.98 Å and all of the Cr–Mn pairs at 5.20 Å)", "energy_meV_per_magnetic_atom": -174}, {"order": "spins opposed in all of the Cr–Mn pairs at 2.81 Å, none of the Cr–Cr pairs at 3.98 Å and none of the Cr–Mn pairs at 5.20 Å", "energy_meV_per_magnetic_atom": -30}, {"order": "spins opposed in none of the Cr–Mn pairs at 2.81 Å, none of the Cr–Cr pairs at 3.98 Å and all of the Cr–Mn pairs at 5.20 Å", "energy_meV_per_magnetic_atom": -15.4}, {"order": "parallel spins (2.1 μB on Cr)", "energy_meV_per_magnetic_atom": 0}]}, "structure": {"cell": {"a": 4.01, "c": 10.495}, "sites": [["Y", "2a", 0, 0, 0], ["Cr", "2c", 0, 0.5, 0.25], ["Mn", "2d", 0, 0.5, 0.75], ["Si", "4e", 0, 0, 0.3865]], "relaxed_in": "r²SCAN", "starting_structure": "a calculated one from the Alexandria database"}, "ground_state": {"method": "r²SCAN", "program": "dft", "energy_above_hull_meV_per_atom": 0}, "notes_on_the_results": {"notes": ["By their coarse meshes of k-points, the list's energies can be several meV off.", "Spins are opposed in all of the Cr–Mn pairs at 2.84 Å and in none of the Cr–Cr pairs at 4.01 Å.", "This is the lowest state found from 11 collinear starts. The list's distances and energies, per Cr or Mn atom, are from rougher runs with fewer k-points, on the structure relaxed from parallel spins. With the two compared states relaxed and with the full k-points, this state lies 207 meV per Cr or Mn atom below parallel spins. The list leaves out further states, from +2.9 up."]}}